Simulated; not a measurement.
{"formula": "C10H14DyN3O10", "space_group": "P-1", "property": "band gap", "method": {"name": "HSE06, without phonons or spin–orbit coupling", "program": "our DFT code", "known_error": ""}, "notes": ["Real 4f levels can lie within the gap, and absorb light below it.", "Coordinates of k are in the reciprocal axes of the conventional cell.", "The remaining notes are on the crystal's structure and ground state.", "Dy is calculated as trivalent, with its 4f electrons held in the core, so their moment and levels are left out. Its PAW file is pslibrary's, regenerated with an added f projector that was set by agreement with VASP."], "structure": {"cell": {"a": 8.702, "b": 9.167, "c": 10.938, "alpha": 68.35, "beta": 84.25, "gamma": 68.88}, "sites": [["N", "2i", 0.0659, 0.0899, 0.0981], ["N", "2i", 0.1237, 0.6387, 0.6566], ["N", "2i", 0.2814, 0.146, 0.5618], ["H", "2i", 0.0561, 0.6357, 0.3816], ["H", "2i", 0.1007, 0.0995, 0.8156], ["H", "2i", 0.1797, 0.0269, 0.3579], ["H", "2i", 0.2233, 0.1662, 0.7177], ["H", "2i", 0.2277, 0.4463, 0.445], ["H", "2i", 0.2589, 0.6391, 0.3497], ["H", "2i", 0.2799, 0.7832, 0.7383], ["H", "2i", 0.3577, 0.0793, 0.2976], ["H", "2i", 0.3157, 0.8237, 0.9414], ["H", "2i", 0.3785, 0.8822, 0.4244], ["H", "2i", 0.3834, 0.7359, 0.1549], ["H", "2i", 0.4416, 0.9157, 0.0764], ["H", "2i", 0.4639, 0.2349, 0.7684], ["H", "2i", 0.4866, 0.3875, 0.3561], ["Dy", "2i", 0.0848, 0.3802, 0.8857], ["C", "2i", 0.1806, 0.565, 0.3635], ["C", "2i", 0.2902, 0.0872, 0.4833], ["C", "2i", 0.2903, 0.4175, 0.0886], ["C", "2i", 0.3022, 0.0145, 0.3849], ["C", "2i", 0.3133, 0.4406, 0.2035], ["C", "2i", 0.4005, 0.7251, 0.7871], ["C", "2i", 0.4247, 0.3228, 0.0367], ["C", "2i", 0.4204, 0.7499, 0.902], ["C", "2i", 0.4679, 0.3703, 0.2667], ["C", "2i", 0.485, 0.7833, 0.1381], ["O", "2i", 0.0449, 0.8306, 0.9924], ["O", "2i", 0.0565, 0.9712, 0.1955], ["O", "2i", 0.0382, 0.6715, 0.7504], ["O", "2i", 0.1423, 0.4816, 0.0297], ["O", "2i", 0.1692, 0.5359, 0.2444], ["O", "2i", 0.1742, 0.1635, 0.8032], ["O", "2i", 0.148, 0.7465, 0.5597], ["O", "2i", 0.1878, 0.1375, 0.0847], ["O", "2i", 0.1839, 0.4833, 0.6708], ["O", "2i", 0.3837, 0.311, 0.9226]], "relaxed_in": "r²SCAN+rVV10", "starting_structure": "a measured one from the Crystallography Open Database"}, "values": {"band_gap_eV": 3.5, "gap_type": "direct", "valence_top_at": "Γ", "conduction_bottom_at": "Γ", "least_direct_gap_eV": 3.5}, "ground_state": {"method": "r²SCAN+rVV10", "program": "our DFT code", "energy_above_hull_meV_per_atom": 430, "band_gap_eV": 2.53, "magnetic_order_without_4f_moments": "none"}, "notes_on_the_results": {"notes": ["The valence bands are as high at the zone-boundary point k = (0, 0.5, 0.5), to within 0.01 eV.", "The remaining notes are on the crystal's structure and ground state.", "Its volume ends 6% smaller than in the measured structure from which it began. The calculation leaves out thermal and zero-point expansion."]}, "run_times": {"this_property": ["Our DFT code, HSE06 single point with band energies (76 atoms, 12 k-points, bands at 7 k-points): 11 min on 32 vCPUs (Intel Xeon)."]}}